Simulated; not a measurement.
{"material": "amorphous B₅₃P₂₆Si₂₁ oxide", "nominal_atomic_percent": {"B": 18.5, "O": 65.1, "P": 9.08, "Si": 7.33}, "how_its_cells_were_made": "The learned potential PET-MAD-S 1.6 cooled 6 melts of about 102 atoms (starting temperature 3300 to 4100 K) at 91 to 110 K/ps, with its pressure corrected to DFT's, to 45% of their starting temperature, and then to 300 K in a few ps. VASP, in r²SCAN+rVV10 without spin, then relaxed each glass's atoms and volume at 0 K. Springs kept the hot anions from pairing. So fast a quench leaves more disorder than a real glass has, and the composition may really crystallise or unmix.", "cells": 6, "density": {"method": "The volume that VASP's r²SCAN+rVV10 gave after the learned potential's quench.", "known_error": "It was 4% from the measured density (root mean square) in 45 oxide glasses and dense films.", "g_per_cm3": 2.24}, "thermal_conductivity": {"method": "Calculated by the harmonic theory of Allen and Feldman, in r²SCAN+rVV10 without spin, by our plane-wave PAW DFT code. That relaxed each cell's atoms again at its volume, to 0.003 eV/Å, and found its force constants by perturbation theory, at 500 eV and Γ. They were interpolated to 4×4×4 wavevectors, with the long-ranged forces of the Born charges. A mode's diffusivity sums its couplings to the others by the heat flux, and we gave that sum's delta function a Gaussian's standard deviation of 1.7 to 1.8 meV, which is four spacings of the lower half of the modes. The modes have Bose–Einstein statistics, and the structure is frozen at every temperature. Anharmonicity, the long free paths of sound waves, any electrons' heat and a film's interfaces are left out.", "known_error": "It usually reads low, and it failed its check on films. For about 55 bulk oxide glasses at room temperature, it gave a median 0.8 of the measured value, and 0.65 to 1.1 for eight in ten. About a quarter of those were measured as diffusivities, which we multiplied by our own heat capacities. For 19 oxide and nitride films the median was 0.8 too, but that range was 0.5 to 1.6, and it predicted the changes between one laboratory's films no better than assuming none. In–Zn and In–Ga–Zn oxides read 0.45 to 0.75, and no oxide of Hf or Zr could be checked. Other temperatures are nearly unchecked, and the cold values can be much lower still, as Si₃N₄'s was at 100 K.", "numerical_tests": "In tests on three to fourteen oxide cells each, other k-points, a higher cutoff or HSE06 moved the value at 300 K by under 2%. Twice the atoms moved Al₂O₃'s by 2%, and SiO₂'s by −1 ± 8%. VASP's force constants, with our own sum, agreed within 3% in two cells.", "cautions": ["Some of these results are doubtful; see the notes after them."], "at_300_k_w_per_m_k": 0.724, "its_standard_error_over_the_cells": 0.04, "by_cell_at_300_k_w_per_m_k": {"1": 0.729, "2": 0.64, "3": 0.607, "4": 0.759, "5": 0.717, "6": 0.89}, "thermal_diffusivity_at_300_k_mm2_per_s": 0.41, "by_temperature_w_per_m_k": {"100 K": 0.352, "150 K": 0.483, "200 K": 0.584, "250 K": 0.662, "300 K": 0.724, "400 K": 0.816, "500 K": 0.88, "600 K": 0.925}, "notes_on_the_results": {"cautions": ["In cell 3, some interpolated modes away from Γ are imaginary, and are left out."]}}, "minimum_thermal_conductivity": {"method": "Cahill and Pohl's formula, for comparison, with the speeds of sound from Voigt's averages of VASP's r²SCAN+rVV10 elastic constants. For those a learned potential proposed how the ions follow a strain.", "known_error": "For about 75 oxides and nitrides, the value at 300 K was a median 1.0 times the measured one, and 0.7 to 1.6 for eight in ten. Such cells' Young's moduli average about a fifth under the measured ones, so the speeds are probably a tenth low.", "longitudinal_and_transverse_speeds_km_per_s": [4.98, 2.93], "at_300_k_w_per_m_k": 0.98, "at_high_temperature_w_per_m_k": 1.1}, "thermodynamics": {"method": "Our harmonic sums over the same r²SCAN+rVV10 modes of our DFT code, at constant volume.", "known_error": "They weren't checked against measurements. They leave out anharmonicity, expansion, the glass transition and the configurational entropy.", "heat_capacity_j_per_g_k": {"100 K": 0.287, "150 K": 0.435, "200 K": 0.568, "250 K": 0.685, "300 K": 0.786, "400 K": 0.948, "500 K": 1.07, "600 K": 1.15}, "vibrational_entropy_at_300_k_j_per_k_and_mole_of_atoms": 13.4, "zero_point_energy_mev_per_atom": 118.0}, "vibrations": {"method": "Our sums over the same harmonic r²SCAN+rVV10 modes and Allen–Feldman diffusivities of our DFT code, with the cells pooled. A participation ratio is 1 where all atoms share a mode's energy equally.", "known_error": "They weren't checked against measurements. In four cells of various glasses, VASP's wavenumbers agreed within about 5 cm⁻¹ (root mean square). So small a cell describes the lowest band poorly, and overstates a localised mode's participation ratio.", "columns": ["per cent of the modes", "their mean diffusivity in mm²/s", "per cent of the conductivity at 300 K", "their mean participation ratio at Γ", "per cent of the infrared intensity at Γ, by the Born charges of every cell"], "by_wavenumber_per_cm": {"0 to 100": [7.2, 0.678, 21.7, 0.42, 0.0], "100 to 200": [10.6, 0.521, 23.7, 0.41, 0.2], "200 to 300": [8.8, 0.458, 16.0, 0.42, 0.4], "300 to 400": [9.3, 0.403, 13.4, 0.42, 1.6], "400 to 500": [9.9, 0.331, 10.1, 0.44, 4.9], "500 to 600": [8.1, 0.25, 5.3, 0.37, 4.6], "600 to 700": [8.0, 0.223, 3.7, 0.27, 4.6], "700 to 800": [5.8, 0.227, 2.3, 0.28, 4.7], "800 to 900": [3.5, 0.169, 0.8, 0.21, 4.5], "900 to 1000": [4.8, 0.172, 0.8, 0.2, 9.7], "1000 to 1100": [5.3, 0.173, 0.7, 0.18, 15.7], "1100 to 1200": [5.6, 0.248, 0.8, 0.22, 13.9], "1200 to 1300": [3.7, 0.193, 0.3, 0.17, 11.4], "1300 to 1400": [4.7, 0.234, 0.3, 0.14, 11.4], "1400 to 1500": [3.1, 0.262, 0.2, 0.11, 8.6], "1500 to 1600": [1.6, 0.195, 0.0, 0.08, 3.6], "1600 to 1700": [0.1, 0.037, 0.0, 0.04, 0.1]}}, "dielectric_response": {"method": "Perturbation theory in r²SCAN+rVV10 by our DFT code, on a shifted 2×2×2 mesh, with the ions' part from the harmonic modes at Γ. One soft mode can dominate that part in a cell, so these are medians over every cell.", "known_error": "These weren't themselves checked against measurements. In 356 oxide cells both constants were a median 2% above those of a method in VASP, whose static constant erred by about 25% against measured oxides. That one was 1.6 to 1.8 times too high for five of nine films with much La or Zr, and only 0.4 to 0.6 of the four highest measured constants, those of Nb₂O₅, SrTa₂O₆, LaLuO₃ and a bismuth borate.", "electronic_dielectric_constant": 2.27, "static_dielectric_constant": 4.21, "mean_born_charges_e": {"B": 2.38, "O": -1.55, "P": 3.47, "Si": 3.39}}, "run_times": ["r²SCAN+rVV10 relaxation, perturbation theory with a field and Allen–Feldman sums in our DFT code, 6 runs (100 to 103 atoms): 280 to 460 s each on 16 vCPUs (AMD EPYC)."]}